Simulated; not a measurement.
{"formula": "Cs2AgInCl6", "space_group": "Fm-3m", "property": "relaxed structure and ground state", "method": {"name": "PBEsol", "program": "VASP 6.6.1", "in_general": "The crystal is relaxed with density functional theory in VASP, a plane-wave PAW code, using PBEsol, a GGA functional, with spin. DFT starts from a learned potential's guess (PET-MAD or PET-OMat) where that lies near the starting structure, and from the starting structure too where the guess goes far. A few collinear magnetic orders are tried wherever a moment survives, and the relaxation keeps the starting symmetry unless such an order lowers it. All this is at 0 K, for perfectly ordered crystals, without zero-point energy, spin–orbit coupling, a Hubbard U or long-range dispersion forces. VASP gives the energies, forces and stresses, and our own optimiser moves the atoms and the cell, with the stress corrected for the finite cutoff."}, "structure": {"cell": {"a": 10.385}, "sites": [["Cs", "8c", 0.25, 0.25, 0.25], ["Ag", "4a", 0, 0, 0], ["In", "4b", 0.5, 0.5, 0.5], ["Cl", "24e", 0.2562, 0, 0]], "relaxed_in": "PBEsol", "starting_structure": "a measured one from the Crystallography Open Database", "before_relaxation": {"space_group": "Fm-3m", "cell": {"a": 10.469}, "sites": [["Cs", "8c", 0.25, 0.25, 0.25], ["Ag", "4a", 0, 0, 0], ["In", "4b", 0.5, 0.5, 0.5], ["Cl", "24e", 0.2602, 0, 0]]}}, "values": {"volume_Å3_per_atom": 28.0, "density_g_per_cm3": 4.16, "formation_energy_eV_per_atom": -1.446, "band_gap_eV": 0.79, "least_direct_gap_eV": 0.79, "magnetic_order": "none"}, "measured": ["Measured at 213 K: a = 10.469 Å (Tran et al., Materials Horizons, 2017; COD 1546186). The relaxed volume is 2.4% smaller. In the measured cell, the relaxed fractional coordinates put every atom within 0.05 Å of its measured place."], "notes_on_the_results": {"notes": ["Relaxed Cs₂AgInCl₆: space group Fm-3m, 10 atoms in the primitive cell, 28.00 Å³ per atom, 4.16 g/cm³", "Neighbours: Cs has 12 Cl at 3.67 Å [CsCl₁₂ cuboctahedron]. Ag has 6 Cl at 2.66 Å [AgCl₆ octahedron]. In has 6 Cl at 2.53 Å [InCl₆ octahedron]. Cl has 1 In at 2.53 Å, 1 Ag at 2.66 Å (In–Cl–Ag 180°) and 4 Cs at 3.67 Å.", "Formation energy: −1.446 eV per atom, from bcc Cs (space group Im-3m), fcc Ag (space group Fm-3m), tetragonal In (space group I4/mmm) and Cl₂ molecules.", "Magnetism: no moments survive from a start with parallel spins.", "Band gap (PBEsol): 0.79 eV, direct, at Γ."]}, "run_times": {"this_calculation": ["VASP, PBEsol single point, 2 runs (10 atoms): 18 s (16 k-points, spin-polarised, light settings) and 25 s (4×4×4 k-mesh) on 16 vCPUs (Intel Xeon).", "The learned potential PET-OMat, finite-difference Hessian to precondition DFT's relaxation (10 atoms): 10 s on 4 vCPUs (Intel Xeon).", "VASP, PBEsol relaxation (10 atoms, 4×4×4 k-mesh, 4 steps): 2.1 min on 16 vCPUs (AMD EPYC).", "VASP, PBEsol single point with band energies (10 atoms, 4×4×4 k-mesh, bands at 34 k-points): 57 s on 16 vCPUs (Intel Xeon).", "Together these used 60 vCPU-minutes."]}}